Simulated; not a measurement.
{"formula": "Ca3AuSn3Bi2", "space_group": "P-62m", "property": "orbital make-up of the electronic states", "method": {"name": "r²SCAN+rVV10, with Löwdin's projections of the states", "program": "our DFT code", "known_error": "In our tests on 61 crystals, our DFT code and VASP agreed within 0.05 eV on a centre and 1 point on a share nine times in ten, but another choice of orbitals often changes a share by 10 to 60% of itself, and typically moves a centre by 0.1 eV, or by 0.3 for an early metal's d and 0.7 for a metal's p."}, "notes": ["Our DFT code projects the states on free atoms' orbitals, made orthogonal by Löwdin's method, and our own script averages over energy, so counts and shares are approximate.", "A shell's centre is the mean energy of the middle 80% of its filled states, over all its element's atoms, and its marks are the means around their 10% and 90% points. Its count includes its share of the bonds, so a formally empty shell has one too.", "Energies are from the Fermi level, and states are counted down to −12 eV, or −17 for Sn 5s, Sn 5p, Bi 6s and Bi 6p. A shell may have gaps between its marks, so its centre is a mean and needn't be a level. Weight in a distant band can pull a mark far out, and the centre too.", "Densities of states are of both spins, and are converged to about 5%, except beside narrow peaks and in dips. Those at the Fermi level are averaged over about 0.1 eV, so beside a steep edge they take in its tail.", "The rest of the states lies in shells that aren't named, such as most elements' outer s, or in no orbital, as between the atoms. Most metals' empty p shells aren't projected on, so their neighbours' counts and shares take in part of that weight.", "The empty d shell of Ca is projected on for the shares, and not for the counts.", "The d shell of Ca is wide enough to take in part of the neighbours' states, so its weight at the Fermi level can be too high.", "These states are calculated without spin–orbit coupling, which would split Au 5d, Bi 6p and Sn 5p."], "structure": {"cell": {"a": 8.172, "c": 4.386}, "sites": [["Ca", "3f", 0.3856, 0, 0], ["Au", "1a", 0, 0, 0], ["Sn", "3g", 0.7681, 0, 0.5], ["Bi", "2d", "1/3", "2/3", 0.5]], "relaxed_in": "r²SCAN+rVV10", "starting_structure": "a calculated one from the Alexandria database"}, "values": {"filled_shells": {"Au 5d": {"electrons_per_atom": 9.6, "centre_eV": -5.25, "lower_mark_eV": -6.3, "upper_mark_eV": -4.1}, "Sn 5s": {"electrons_per_atom": 1.7, "centre_eV": -7.03, "lower_mark_eV": -10.0, "upper_mark_eV": -1.8}, "Sn 5p": {"electrons_per_atom": 3.0, "centre_eV": -2.93, "lower_mark_eV": null, "upper_mark_eV": -0.6}, "Bi 6s": {"electrons_per_atom": 1.8, "centre_eV": -11.18, "lower_mark_eV": -11.8, "upper_mark_eV": -6.3}, "Bi 6p": {"electrons_per_atom": 4.1, "centre_eV": -2.68, "lower_mark_eV": -5.3, "upper_mark_eV": -0.9}}, "states_at_the_fermi_level_per_eV_per_atom": 0.45, "mean_states_per_eV_per_atom_in_ranges_from_the_fermi_level": {"−1.5 to 0 eV": 0.41, "−0.3 to 0 eV": 0.39, "0 to 0.3 eV": 0.43, "0 to 1.5 eV": 0.46}, "shares_at_the_fermi_level_percent": {"Sn 5p": 36, "Ca 3d": 22, "Bi 6p": 22, "Sn 5s": 8, "Au 5d": 3, "Bi 6s": 2, "the rest": 7}, "states_at_the_fermi_level_per_eV_per_atom_of_its_element": {"Ca 3d": 0.29, "Au 5d": 0.12, "Sn 5s": 0.11, "Sn 5p": 0.49, "Bi 6s": 0.04, "Bi 6p": 0.43}}, "ground_state": {"method": "r²SCAN+rVV10", "program": "our DFT code", "energy_above_hull_meV_per_atom": 77, "magnetic_order": "none"}, "notes_on_the_results": {"notes": ["Part of Sn 5p lies far down, among the s bands, which pull its lower mark down to −7.2 eV, so that isn't given as a value.", "Within 1.5 eV of the Fermi level the density of states, per eV and atom and averaged over about 0.1 eV, is highest (0.63) at the upper end of that range. Within 1.5 eV of the Fermi level it is lowest (0.33) at −0.25 eV."]}, "run_times": {"this_property": ["Our DFT code, r²SCAN+rVV10 single point with density of states, 2 runs (9 atoms, 200 k-points, 1,500-point k-mesh for the density of states): 31 to 33 s each on 16 vCPUs (AMD EPYC).", "Of these, the runs added for the analysis of the shells (methods run: r²SCAN+rVV10) used 8.8 vCPU-minutes.", "Of these, the runs added for the analysis of the Fermi level (methods run: r²SCAN+rVV10) used 8.3 vCPU-minutes.", "A calculation may also rest on runs that weren't added for it."]}}